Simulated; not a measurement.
{"formula": "Sr6MgAl2", "space_group": "Immm", "property": "relaxed structure and formation energy", "method": {"name": "r²SCAN", "program": "dft", "known_error": "On alloys and other crystals with few anions or none in our tests, it missed measured formation enthalpies by 0.05 eV per atom and volumes by 1.5% on average. Its competing phases and elements may have used any of our builds. Put on one zero, their energies agreed within 0.13 meV per atom in nine of ten, but about one magnetic run in fifty ended in another state."}, "notes": ["A learned potential took the relaxation's first steps, and DFT finished it. No distortion of lower symmetry was looked for, except any that an order of spins or orbitals brings, so the crystal may be unstable against one.", "The hull is built from a list of measured and predicted phases of these elements, in the same method. Most of those were relaxed by a learned potential and then loosely by DFT, which in a few left the potential's cell as it was.", "The states at the Fermi level are averaged over about 0.1 eV.", "A label such as Sr1 counts that element's sites, in the structure's order.", "The formation energy is relative to fcc Sr (ferromagnetic in r²SCAN, unlike the real metal; the moments lower that metal by about 8 meV per Sr atom), hcp Mg and fcc Al.", "Our list of phases has no other structure of this formula, so none was compared."], "caution": "Some of these results are doubtful; see the notes after them.", "structure": {"cell": {"a": 10.879, "b": 11.141, "c": 12.302}, "sites": [["Sr", "8l", 0, 0.306, 0.3212], ["Sr", "8m", 0.2029, 0, 0.2401], ["Sr", "8n", 0.1874, 0.2802, 0], ["Mg", "2a", 0, 0, 0], ["Mg", "2c", 0.5, 0.5, 0], ["Al", "4e", 0.3693, 0, 0], ["Al", "4j", 0.5, 0, 0.3934]], "relaxed_in": "r²SCAN", "before_relaxation": {"source": "a calculated one from the Alexandria database", "space_group": "Immm", "cell": {"a": 10.729, "b": 11.339, "c": 12.136}, "sites": [["Sr", "8l", 0, 0.3009, 0.321], ["Sr", "8m", 0.2068, 0, 0.2432], ["Sr", "8n", 0.186, 0.2743, 0], ["Mg", "2a", 0, 0, 0], ["Mg", "2c", 0.5, 0.5, 0], ["Al", "4e", 0.3714, 0, 0], ["Al", "4j", 0.5, 0, 0.3931]]}}, "values": {"formation_energy_eV_per_atom": -0.09, "energy_above_hull_meV_per_atom": 45, "cohesive_energy_eV_per_atom": 2.28, "band_gap_eV": 0.0, "states_at_fermi_level_per_eV_per_atom": 0.59, "unenhanced_sommerfeld_coefficient_mJ_per_K2_per_mol_of_atoms": 1.4, "density_g_per_cm3": 2.69, "volume_Å3_per_atom": 41.42, "magnetic_order": "ferromagnetic", "kind_of_order_is_decided_in_this_method": true, "net_moment_μB_per_formula_unit": 0.8, "dimensions_of_bonding": 3, "is_polar": false, "nearest_neighbours_Å": {"Al–Al": 2.62, "Sr–Al": 3.4, "Sr–Mg": 3.69}, "neighbours": {"Sr1": "3 Al (2 at 3.40 and 1 at 3.41 Å), 10 Sr at 3.96 to 4.46 Å and 1 Mg at 4.06 Å", "Sr2": "2 Al at 3.46 and 3.74 Å, 2 Mg at 3.69 and 3.89 Å and 9 Sr at 3.96 to 4.42 Å", "Sr3": "3 Al (2 at 3.45 and 1 at 3.70 Å), 2 Mg at 3.73 and 4.19 Å and 9 Sr at 4.08 to 4.46 Å", "Mg1": "8 Sr (4 at 3.69 and 4 at 3.73 Å)", "Mg2": "12 Sr (4 at 3.89, 4 at 4.06 and 4 at 4.19 Å) [icosahedron]", "Al1 and Al2": "1 Al at 2.62 to 2.84 Å and 8 Sr at 3.40 to 3.74 Å"}, "lowest_mixture_of_other_formulas": [{"formula": "Sr8Al7", "space_group": "P2_13", "share_of_atoms": 0.476, "formation_energy_eV_per_atom": -0.244, "structure_is_from": "the Materials Project"}, {"formula": "Sr", "share_of_atoms": 0.357}, {"formula": "SrMg2", "space_group": "P6_3/mmc", "share_of_atoms": 0.167, "formation_energy_eV_per_atom": -0.111, "structure_is_from": "the Materials Project"}], "energy_above_that_mixture_meV_per_atom": 45}, "notes_on_the_results": {"notes": ["DFT often gives a metal weak moments that the real one lacks, so this one's may not be real."]}, "run_times": {"relaxation_and_ground_state": ["The learned potential PET-MAD, first guess at the structure, which DFT may not use (18 atoms): 15 s on 4 vCPUs (AMD EPYC).", "r²SCAN single point (18 atoms, 16 k-points, spin-polarised): 35 s on 4 vCPUs (AMD EPYC).", "r²SCAN single point, 5 runs (light settings): from 6 s (18 atoms, 72 k-points) to 2.4 min (72 atoms, 16 k-points, spin-polarised) on 16 vCPUs (AMD EPYC), summing to 4.4 min.", "r²SCAN relaxation, 8 runs (spin-polarised): from 72 s (18 atoms, 5×5×5 k-mesh, 4 steps) to 8.8 min (72 atoms, 30 k-points, 2 steps) on 16 vCPUs, summing to 47 min.", "r²SCAN single point (36 atoms, 32 k-points, spin-polarised, light settings): 4.7 min on 16 vCPUs (AMD EPYC).", "r²SCAN single point with band energies (18 atoms, 5×5×5 k-mesh, bands at 70 k-points, spin-polarised): 67 s on 16 vCPUs (AMD EPYC).", "Together these used 15 vCPU-hours."]}}